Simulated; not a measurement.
{"formula": "MoPd2Zn", "space_group": "P4/mmm", "property": "relaxed structure and formation energy", "method": {"name": "r²SCAN", "program": "dft", "known_error": "On alloys and other crystals with few anions or none in our tests, it missed measured formation enthalpies by 0.05 eV per atom and volumes by 1.5% on average. Its competing phases and elements may have used any of our builds. Put on one zero, their energies agreed within 0.13 meV per atom in nine of ten, but about one magnetic run in fifty ended in another state."}, "notes": ["A learned potential took the relaxation's first steps, and DFT finished it. No distortion of lower symmetry was looked for, except any that an order of spins or orbitals brings, so the crystal may be unstable against one.", "The hull is built from a list of measured and predicted phases of these elements, in the same method. Most of those were relaxed by a learned potential and then loosely by DFT, which in a few left the potential's cell as it was.", "In our tests the cohesive energies of 22 transition metals missed by 0.4 eV per atom on average, and a compound carries its elements' errors in proportion.", "The states at the Fermi level are averaged over about 0.1 eV.", "The formation energy is relative to bcc Mo, fcc Pd (ferromagnetic in r²SCAN, unlike the real metal; the moments lower that metal by about 10 meV per Pd atom) and hcp Zn.", "Our list of phases has no other structure of this formula, so none was compared."], "caution": "Some of these results are doubtful; see the notes after them.", "structure": {"cell": {"a": 2.772, "c": 7.522}, "sites": [["Mo", "1a", 0, 0, 0], ["Pd", "2h", 0.5, 0.5, 0.2644], ["Zn", "1b", 0, 0, 0.5]], "relaxed_in": "r²SCAN", "before_relaxation": {"source": "a calculated one from the Alexandria database", "space_group": "P4/mmm", "cell": {"a": 2.784, "c": 7.659}, "sites": [["Mo", "1a", 0, 0, 0], ["Pd", "2h", 0.5, 0.5, 0.2607], ["Zn", "1b", 0, 0, 0.5]]}}, "values": {"formation_energy_eV_per_atom": -0.264, "energy_above_hull_meV_per_atom": 96, "cohesive_energy_eV_per_atom": 4.09, "band_gap_eV": 0.0, "states_at_fermi_level_per_eV_per_atom": 0.38, "unenhanced_sommerfeld_coefficient_mJ_per_K2_per_mol_of_atoms": 0.9, "density_g_per_cm3": 10.75, "volume_Å3_per_atom": 14.45, "magnetic_order": "antiferromagnetic", "kind_of_order_is_decided_in_this_method": true, "net_moment_μB_per_formula_unit": 0.0, "dimensions_of_bonding": 3, "is_polar": false, "nearest_neighbours_Å": {"Pd–Zn": 2.64, "Mo–Mo": 2.77}, "neighbours": {"Mo": "4 Mo at 2.77 Å and 8 Pd at 2.79 Å [cuboctahedron]", "Pd": "4 Zn at 2.64 Å, 4 Pd at 2.77 Å and 4 Mo at 2.79 Å [cuboctahedron]", "Zn": "8 Pd at 2.64 Å and 4 Zn at 2.77 Å [cuboctahedron]"}, "shortest_distances_of_other_pairs_Å": {"Mo–Zn": 3.76}, "lowest_mixture_of_other_formulas": [{"formula": "Pd2Zn", "space_group": "Pnma", "share_of_atoms": 0.75, "formation_energy_eV_per_atom": -0.48, "structure_is_from": "the Materials Project"}, {"formula": "Mo", "share_of_atoms": 0.25}], "energy_above_that_mixture_meV_per_atom": 96}, "notes_on_the_results": {"notes": ["Only some starts reach its moments, and DFT often gives such a metal moments that the real one lacks, so this one's may not be real."]}, "run_times": {"relaxation_and_ground_state": ["The learned potential PET-MAD, first guess at the structure, which DFT may not use (4 atoms): 13 s on 4 vCPUs (AMD EPYC).", "r²SCAN single point, 14 runs: from 6 s (4 atoms, 648 k-points, light settings) to 23 s (8 atoms, 300 k-points, spin-polarised, light settings) on 4 vCPUs (AMD EPYC), summing to 2.5 min.", "r²SCAN single point (8 atoms, 1,728 k-points, spin-polarised): 16 s on 16 vCPUs (AMD EPYC).", "r²SCAN relaxation, 2 runs (4 atoms, 5 steps): 11 s (726 k-points) and 12 s (845 k-points) on 4 vCPUs (AMD EPYC).", "r²SCAN relaxation, 3 runs: from 10 s (4 atoms, 3,468 k-points, 4 steps) to 14 s (8 atoms, 400 k-points, spin-polarised, 5 steps) on 16 vCPUs (AMD EPYC), summing to 35 s.", "r²SCAN single point with band energies (8 atoms, 1,728 k-points, bands at 172 k-points, spin-polarised): 22 s on 16 vCPUs (AMD EPYC).", "Together these used 32 vCPU-minutes."]}}